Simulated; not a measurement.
{"formula": "SrAg", "space_group": "Pnma", "property": "plasma frequency and Fermi velocity", "method": {"name": "r²SCAN", "program": "The DFT code and BoltzTraP2 26.3.1", "known_error": "In our tests on 28 metals, its plasma frequencies missed the measured ones by 13% in the median and were mostly too high, most of all in the magnets Fe and FeSn, at 1.7 and 2.6 times the measured."}, "notes": ["BoltzTraP2 interpolated the bands from 4410 irreducible k-points. The sums over the Fermi surface are at 300 K, without spin–orbit coupling. The plasma frequency is Drude's, unscreened. All electrons are taken to have one mean free path λ, which isn't calculated. Correlations that make electrons heavier are left out."], "caution": "Some of these results are doubtful; see the notes after them.", "structure": {"cell": {"a": 41.674, "b": 4.764, "c": 6.367}, "sites": [["Sr", "4c", 0.0359, 0.25, 0.1307], ["Sr", "4c", 0.136, 0.25, 0.3683], ["Sr", "4c", 0.236, 0.25, 0.6154], ["Sr", "4c", 0.3361, 0.25, 0.3779], ["Sr", "4c", 0.4362, 0.25, 0.1308], ["Ag", "4c", 0.0068, 0.25, 0.6192], ["Ag", "4c", 0.1068, 0.25, 0.8803], ["Ag", "4c", 0.2069, 0.25, 0.1262], ["Ag", "4c", 0.3067, 0.25, 0.8657], ["Ag", "4c", 0.407, 0.25, 0.6198]], "relaxed_in": "r²SCAN", "starting_structure": "a measured one from the Crystallography Open Database"}, "values": {"plasma_frequency_eV": 3.1, "rms_fermi_velocity_1e5_m_per_s": 4.65, "resistivity_times_mean_free_path_1e-16_ohm_m2": 25.7, "lowest_plasma_frequency_eV": 2.64, "highest_plasma_frequency_eV": 3.68, "resistivity_times_mean_free_path_along_best_axis_1e-16_ohm_m2": 19.4, "resistivity_times_mean_free_path_along_worst_axis_1e-16_ohm_m2": 33.5}, "ground_state": {"method": "r²SCAN", "program": "dft", "energy_above_hull_meV_per_atom": 0, "magnetic_order": "none"}, "notes_on_the_results": {"notes": ["The plasma frequency is 3.68 eV along b, 2.87 along a and 2.64 along c, with a root mean square of 3.10. On their own k-mesh, these sums have 0.54 states per eV and atom at the Fermi level.", "The resistivity times λ is 19.4 × 10⁻¹⁶ Ω m² along b, 28.5 along a and 33.5 along c, with a harmonic mean of 25.7.", "These figures aren't quite converged: between the two densest k-meshes that were used, the lowest, the middle and the highest plasma frequency differ by 0.02, 0.15 and 0.07 eV, and their root mean square by 2%."]}, "run_times": {"this_property": ["r²SCAN single point with band energies, 30 runs (40 atoms, 42 k-points): from 35 s (bands at 21 k-points) to 16 min (bands at 339 k-points) on 16 vCPUs, summing to 3.0 h.", "BoltzTraP2, band interpolation and Boltzmann transport, 6 runs (40 atoms, 24 bands): from 3 s (21 irreducible k-points) to 26 s (1,716 irreducible k-points) on 4 vCPUs (AMD EPYC), summing to 50 s.", "BoltzTraP2, band interpolation and Boltzmann transport (40 atoms, 24 bands, 4,410 irreducible k-points): 76 s on 32 vCPUs (Intel Xeon).", "Together these used 49 vCPU-hours."]}}